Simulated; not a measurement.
{"formula": "Hf2MoFe3", "space_group": "R-3m", "property": "magnetocrystalline anisotropy and orbital moments", "method": {"name": "r²SCAN with spin–orbit coupling, in the projected form, by second variation, summed by tetrahedra, without the spins' canting", "program": "dft", "known_error": "On 20 ferromagnetic metals in our tests, given their measured structures and orders, it had the measured easy direction for 16 and the anisotropy constant within a factor of two for 10, but another order can reverse its sign. r²SCAN has no unique form for spins that can tilt. On 60 random magnets with small cells, in the DFT code but with smearing, older PAW data and coarser k-meshes, the spin–orbit part in its multicollinear form, which we trust less, differed from the projected form's by a median of 21%, and had the other sign for 6."}, "notes": ["With so heavy an element, second variation can be a third off a self-consistent result.", "The anisotropy is for 0 K, and includes the dipolar energy. We haven't tested the orbital moments against measurements.", "The remaining notes are on the crystal's structure and ground state.", "r²SCAN puts the magnetic metals Cr, Fe and Co too low in energy beside many of their compounds, so one that has been made can seem unstable, most of all where that element is among its competing phases.", "r²SCAN can give a metal moments that are too large, or that the real one lacks, and can choose the wrong order."], "structure": {"cell": {"a": 5.05, "c": 12.481}, "sites": [["Hf", "6c", 0, 0, 0.376], ["Mo", "3a", 0, 0, 0], ["Fe", "9d", 0.5, 0, 0.5]], "relaxed_in": "r²SCAN", "starting_structure": "a calculated one from the Alexandria database"}, "values": {"anisotropy_constant_MJ_per_m3": -1.23, "anisotropy_energy_meV_per_magnetic_atom": -0.24, "easy_plane_at_right_angles_to": "c", "direction_is_clear_of_the_k_point_error": true, "orbital_moments_μB": {"spins along c": {"Hf": -0.015, "Fe": 0.044}, "spins along a": {"Hf": -0.013, "Fe": 0.046}}}, "ground_state": {"method": "r²SCAN", "program": "dft", "energy_above_hull_meV_per_atom": 87, "magnetic_order": "antiferromagnetic"}, "notes_on_the_results": {"notes": ["In the calculated order, spins are parallel out to 4.37 Å, and opposed in all of the Fe–Fe pairs at 4.41 Å and in none at 5.05 Å. The real crystal's pattern can be another.", "Spin–orbit coupling is added to the collinear state by second variation. In r²SCAN the spin moments within atomic spheres are Hf ±0.17, Fe ±2.45 μB.", "The spins lie in the plane at right angles to c. Along c they cost 0.236 meV per magnetic atom more, so K = −1.23 MJ/m³, to within about 0.14 from the k-points and how they are summed.", "In meV per magnetic atom, the energy along a less that along c is made of −0.093 from spin–orbit coupling in second variation with smearing, −0.052 from removing the smearing and −0.091 from the dipolar fields between the atoms (without a sample's shape). Half the change in each element's spin–orbit energy is Hf −0.162, Mo −0.018, Fe +0.085. That splits what two elements cause together equally between them, and would add up to the first part if second order were exact. The shares leave out what removing the smearing adds, so they are at best a rough guide to which element causes the anisotropy.", "Orbital moments are means over a site's atoms, projected on orthogonalised (Löwdin) atomic orbitals, in second variation, and positive where parallel to the atom's spin.", "The dipolar part is summed over the spin density of the run without spin–orbit coupling. It leaves out each atom's field on itself, taking an atom to be all the points that lie nearest to it.", "In its projected form, r²SCAN sees the spin density only along the direction that is being tested, so a tilt of the spins away from that direction has no exchange field. Symmetry lets the spins cant when they lie along some of these directions. The projected form leaves out the energy of that canting, which can exceed the whole anisotropy, and reverse its sign.", "The finest k-mesh has 6,912 points. The directions' energies are summed on it by tetrahedra, which have no smearing but converge more slowly with the k-mesh. The density, the spin and orbital moments and the elements' shares have a Gaussian smearing of 0.1 eV. The PAW data and the cutoff, of 561 eV, are the defaults of the DFT code."]}, "run_times": {"this_property": ["r²SCAN single point (12 atoms, 256 k-points, spin-polarised): 38 s on 4 vCPUs (Intel Xeon).", "NumPy and SciPy, dipolar sum over the spin density: 6 s on 4 vCPUs (Intel Xeon).", "r²SCAN single point with force-theorem magnetic anisotropy, continued from the converged state, 2 runs (12 atoms, 256 k-points, spin-polarised): 6.7 min (2,048-point k-mesh for the non-self-consistent bands) and 13 min (6,912-point k-mesh for the non-self-consistent bands) on 4 vCPUs (Intel Xeon).", "Together these used 83 vCPU-minutes."]}}